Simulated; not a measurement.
{"formula": "La3Rh2(CN)2N", "space_group": "I4/mmm", "property": "orbital make-up of the electronic states", "method": {"name": "r²SCAN, with Löwdin's projections of the states", "program": "our DFT code", "known_error": "In our tests on 61 crystals, our DFT code and VASP agreed within 0.05 eV on a centre and 1 point on a share nine times in ten, but another choice of orbitals often changes a share by 10 to 60% of itself, and typically moves a centre by 0.1 eV, or by 0.3 for an early metal's d and 0.7 for a metal's p."}, "notes": ["Our DFT code projects the states on free atoms' orbitals, made orthogonal by Löwdin's method, and our own script averages over energy, so counts and shares are approximate.", "A shell's centre is the mean energy of the middle 80% of its filled states, over all its element's atoms, and its marks are the means around their 10% and 90% points. Its count includes its share of the bonds, so a formally empty shell has one too.", "What a shell has below the lowest energy that is counted, as in the 2s bands of N, O and F, is left out, so its count can be short.", "Energies are from the Fermi level, and states are counted down to −12 eV. A shell may have gaps between its marks, so its centre is a mean and needn't be a level. Weight in a distant band can pull a mark far out, and the centre too.", "Densities of states are of both spins, and are converged to about 5%, except beside narrow peaks and in dips. Those at the Fermi level are averaged over about 0.1 eV, so beside a steep edge they take in its tail.", "The rest of the states lies in shells that aren't named, such as most elements' outer s, or in no orbital, as between the atoms. Most metals' empty p shells aren't projected on, so their neighbours' counts and shares take in part of that weight.", "The d shell of La is wide enough to take in part of the neighbours' states, so its weight in the filled states and at the Fermi level can be too high.", "The f shell of La is empty in the free atom, so its count is mixed in from other states, and its weight in the filled states and at the Fermi level depends much on the projection."], "values": {"filled_shells": {"La 5d": {"electrons_per_atom": 1.6, "centre_eV": -3.14, "lower_mark_eV": -7.1, "upper_mark_eV": -0.6}, "La 4f": {"electrons_per_atom": 0.2, "centre_eV": -2.58, "lower_mark_eV": -6.2, "upper_mark_eV": -0.5}, "Rh 4d": {"electrons_per_atom": 8.1, "centre_eV": -3.27, "lower_mark_eV": -6.6, "upper_mark_eV": -1.4}, "C 2p": {"electrons_per_atom": 2.7, "centre_eV": -6.0, "lower_mark_eV": -8.6, "upper_mark_eV": -1.7}, "N 2p": {"electrons_per_atom": 3.8, "centre_eV": -4.02, "lower_mark_eV": -7.1, "upper_mark_eV": -1.9}}, "states_at_the_fermi_level_per_eV_per_atom": 0.23, "mean_states_per_eV_per_atom_in_ranges_from_the_fermi_level": {"−1.5 to 0 eV": 0.26, "−0.3 to 0 eV": 0.24, "0 to 0.3 eV": 0.25, "0 to 1.5 eV": 0.41}, "shares_at_the_fermi_level_percent": {"La 5d": 40, "Rh 4d": 27, "C 2p": 10, "N 2p": 7, "La 4f": 7, "the rest": 9}, "states_at_the_fermi_level_per_eV_per_atom_of_its_element": {"La 5d": 0.3, "La 4f": 0.053, "Rh 4d": 0.3, "C 2p": 0.11, "N 2p": 0.053}}, "structure": {"cell": {"a": 3.787, "c": 20.308}, "sites": [["La", "2a", 0, 0, 0], ["La", "4e", 0, 0, 0.3726], ["Rh", "4d", 0, 0.5, 0.25], ["C", "4e", 0, 0, 0.1919], ["N", "2b", 0, 0, 0.5], ["N", "4e", 0, 0, 0.1248]], "relaxed_in": "r²SCAN", "starting_structure": "a calculated one from the Open Quantum Materials Database"}, "ground_state": {"method": "r²SCAN", "program": "our DFT code", "energy_above_hull_meV_per_atom": 27, "magnetic_order": "none"}, "notes_on_the_results": {"notes": ["Within 1.5 eV of the Fermi level the density of states, per eV and atom and averaged over about 0.1 eV, is highest (0.60) at +1.05 eV. Within 1.5 eV of the Fermi level it is lowest (0.22) at −1.25 eV."]}, "run_times": {"this_property": ["Our DFT code, r²SCAN single point with density of states (10 atoms, 10×10×10 k-mesh, 18×18×18 k-mesh for the density of states): 28 s on 16 vCPUs (AMD EPYC)."]}}